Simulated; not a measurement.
{"formula": "C13H16Br2Zr", "space_group": "P-1", "property": "Bader charges", "method": {"name": "r²SCAN+rVV10, with Bader's analysis of the density", "program": "our DFT code", "known_error": "In our tests on over 100 crystals, our DFT code's and VASP's mean charges of an element differed by 0.01 e in the median, and by about 0.3 e at most, in perchlorates, where our DFT code's match a calculation with all the electrons."}, "notes": ["Sites are numbered by element in the order of the structure's list, and are given only where an element's atoms differ by 0.05 e or more.", "A Bader charge is not an oxidation state: in a salt it's usually smaller, and in an alloy it also counts how the atoms share the space.", "Our own script averages the atoms' charges, and gives any maximum of the density on a bond between two like atoms of a non-metal or metalloid to those atoms.", "The remaining notes are on the crystal's structure and ground state.", "In a crystal of molecules, the gap in r²SCAN+rVV10 was typically 35 to 45% narrower than by G₀W₀ in our tests."], "structure": {"cell": {"a": 6.787, "b": 9.368, "c": 11.501, "alpha": 91.32, "beta": 104.32, "gamma": 103.94}, "sites": [["Zr", "2i", 0.1466, 0.1974, 0.2472], ["C", "2i", 0.0766, 0.9521, 0.3353], ["C", "2i", 0.1334, 0.9267, 0.2277], ["C", "2i", 0.1478, 0.3831, 0.0862], ["C", "2i", 0.1723, 0.4834, 0.1809], ["C", "2i", 0.2542, 0.0445, 0.4176], ["C", "2i", 0.3028, 0.303, 0.0859], ["C", "2i", 0.3441, 0.0057, 0.2424], ["C", "2i", 0.3831, 0.6297, 0.379], ["C", "2i", 0.3892, 0.5512, 0.2629], ["C", "2i", 0.4193, 0.0794, 0.3605], ["C", "2i", 0.4747, 0.3265, 0.1892], ["C", "2i", 0.4809, 0.3382, 0.8038], ["C", "2i", 0.485, 0.421, 0.2863], ["H", "2i", 0, 0.3523, 0.0175], ["H", "2i", 0.0322, 0.8622, 0.1467], ["H", "2i", 0.0764, 0.0899, 0.6491], ["H", "2i", 0.0419, 0.5285, 0.188], ["H", "2i", 0.2617, 0.0845, 0.5076], ["H", "2i", 0.2828, 0.558, 0.426], ["H", "2i", 0.2896, 0.2268, 0.0106], ["H", "2i", 0.3201, 0.2968, 0.7471], ["H", "2i", 0.3234, 0.7275, 0.3599], ["H", "2i", 0.3965, 0.575, 0.6299], ["H", "2i", 0.4327, 0.0091, 0.176], ["H", "2i", 0.4157, 0.7421, 0.8028], ["H", "2i", 0.4243, 0.8515, 0.6004], ["H", "2i", 0.4507, 0.7556, 0.1752], ["H", "2i", 0.4579, 0.3352, 0.5614], ["H", "2i", 0.4743, 0.3912, 0.8877], ["Br", "2i", 0.0074, 0.6988, 0.5916], ["Br", "2i", 0.2142, 0.9124, 0.9145]], "relaxed_in": "r²SCAN+rVV10", "starting_structure": "a measured one from the Crystallography Open Database"}, "values": {"mean_charges_e": {"Zr": 2.08, "C": -0.13, "H": 0.06, "Br": -0.64}, "charges_of_unlike_sites_e": {"C1": -0.17, "C2": -0.17, "C3": -0.16, "C4": -0.16, "C5": -0.16, "C6": -0.23, "C7": -0.19, "C8": -0.04, "C9": 0.13, "C10": -0.2, "C11": -0.16, "C12": -0.04, "C13": -0.21, "H1": 0.08, "H2": 0.09, "H3": 0.08, "H4": 0.06, "H5": 0.08, "H6": 0.03, "H7": 0.08, "H8": 0.0, "H9": 0.01, "H10": 0.07, "H11": 0.11, "H12": 0.1, "H13": 0.11, "H14": 0.02, "H15": 0.0, "H16": 0.01}, "mean_basin_volumes_Å3": {"Zr": 13.0, "C": 10.3, "H": 6.6, "Br": 39.2}}, "ground_state": {"method": "r²SCAN+rVV10", "program": "our DFT code", "energy_above_hull_meV_per_atom": 127, "magnetic_order": "none"}, "notes_on_the_results": {"notes": ["The basins leave out 3% of the cell, where the density is under 0.001 electrons per bohr³."]}, "run_times": {"this_property": ["Our DFT code, r²SCAN+rVV10 single point with Bader charges (64 atoms, 72 k-points): 41 s on 16 vCPUs (AMD EPYC)."]}}